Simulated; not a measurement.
{"what": "Modifying a surface, as before an etch: H replaced by F, on 4H-SiC(0001), with one H on each top Si atom", "coverage": "9 exchanges in the cell, which is 9.2 per nm², or 3/4 for each (1×1) cell of the unreconstructed face", "series": "The coverage changes, through 1, 3, 6, 9 and 12 in the cell.", "method": "Plane-wave PAW DFT in our DFT code, with a smooth cutoff centred on 570 eV, a Γ-centred 3×3 mesh, a dipole correction, and Gaussian smearing of 0.02 eV, extrapolated to zero. Slabs and gases were relaxed in r²SCAN+rVV10. RPBE, rev-vdW-DF2 and HSE06 are single points on the r²SCAN+rVV10 structures and lattice, and of those only rev-vdW-DF2 has dispersion. The cell keeps the untreated lattice, so a modified layer can be strained. Energies have no zero-point, thermal or spin–orbit terms, and none is a barrier. Each slab's energy had a search for lower electronic states, spin-polarised ones included (a lighter one in HSE06). Each gas is the lowest of a few shapes, in each functional's own lowest spin, which needn't be the measured ground state.", "starting_surface": "C₄₈H₂₄Si₄₈, over 98.3 Å². The slab was cut from the bulk crystal, with 4 bilayers and an H-capped back. The lowest bilayer and its H are held. It ends on a hexagonally stacked bilayer, which is one of this polytype's two sorts of terrace.", "search": "Basin hopping with short anneals, on the learned potentials PET-MAD-XS and PET-MAD-S (1.6), which have no spin, tried 14,147 structures, with the added atoms on the surface, in its bonds and beneath it. From the lowest, 200 more were tried on another learned potential. The lowest structures with other added elements were also tried here, first on a learned potential. The surface's own atoms could move, but none was added or lost beyond the exchange, which fixes only the net composition. A structure didn't count if a molecule had come off (but for a hydride that hydrogen bonds hold), if two like added atoms had bonded, if one lay among the held atoms, or if it stood over 6 Å above the starting top. DFT calculated 10 of them and relaxed 10, with PET-MAD-S choosing the optimiser's steps. The lowest in this cell needn't be the real surface's form, nor one that it can reach.", "known_errors": "This kind's check against measurements passed for structures, and missed for energies and levels. In r²SCAN+rVV10, 25 bond lengths of adatoms on metals, Si and Ge were off by a mean 1.3% (0.03 Å), and the commonest site was right in all 30 layers, though for I on Ni(100) the lowest structure was a rebuilt one, and not the measured overlayer. It overbound H, O, Cl and I on metals by a mean 12% of the bond to the free atom (0.41 eV in 14 cases, against a mark of 8%), and by 28% in the four with a halogen. On those 14, rev-vdW-DF2 erred by 12% and RPBE by 5%. They take the lowest calculated coverage, which can be below the measured one. In r²SCAN+rVV10, eight changes of a work function, ionisation energy or electron affinity were off by a mean 38% (0.51 eV, against a mark of 25%), and 11 of 12 measured signs were right. The largest error was 87% (2.6 eV), for O on diamond, where the search found a rebuilt layer that the real surface needn't have. No binding energy was checked on a semiconductor. Against nine measured enthalpies of reactions among main-group gases, the bare electronic energies were off by a mean 2% (0.16 eV) in r²SCAN+rVV10, 8% in RPBE, 5% in rev-vdW-DF2 and 2% in HSE06. Against four of tungsten's fluorides, which also lack spin–orbit coupling, r²SCAN+rVV10 overbound by a mean 7% (0.9 eV). Removal energies haven't been checked against measurements, and aren't etch rates. They can jump by several eV between coverages, with how well the hole heals. Of about 1,600 whose remaining atoms another calculation also reached, a fifth were over 10% lower with the rest in its lowest known form. RPBE's removal energies can be far below the others'. In one test each on Si, TiN and HfO₂, relaxing the slabs in RPBE at its own volume raised them by 1, 5 and 19% (up to 0.65 eV), which closed under a fifth of that difference. A second search, twice as hard and from another seed, ended over 0.05 eV a cell above or below the first in 3 of 78 plain overlayers, and in 33 of 76 rebuilt layers. Those 33 differed by a median 3% of the mean reaction energy (0.04 eV), and four by over 10%. On the same structures and one k-point, VASP differed from our DFT code by a mean 0.7% in both 173 reaction energies (0.01 eV) and 100 removal energies (0.03 eV). Lower structures can still have been missed. A rebuilt layer's shift of levels depends on the structure that its search ended in, which all the methods share. In 76 such layers a second search moved it by a mean 22% (0.24 eV) in r²SCAN+rVV10, and by up to 2 eV, with a change of sign. It moved 78 plain overlayers' shifts by a mean 4%, and seven of those by 0.05 to 0.5 eV.", "lowest_structure_in_r²SCAN+rVV10": "Back bonds broken in the cell, besides those of the atoms that were exchanged: 12. Added atoms that lie beneath a neighbour: 0. Atoms other than H, N, O, S and halogens that lie over 1.2 Å from the starting places that they best match: 12 Si (up to 1.8 Å). With so many moved, another matching of the atoms could give far fewer broken and new bonds. New bonds among the surface's own atoms: 12 C–Si. Its top plane has slid as a whole into another stacking, which counts as broken and new bonds.", "reaction_energies_eV (negative is downhill)": [{"reaction": "H(surface) + HF(g) → F(surface) + H₂(g)", "mean_from_the_starting_surface": {"r²SCAN+rVV10": -1.39, "RPBE": -1.08, "rev-vdW-DF2": -1.27, "HSE06": -1.13}, "methods_on_its_sign": "they agree", "mean_from_6_to_9_in_the_cell": {"r²SCAN+rVV10": -1.4, "RPBE": -1.07, "rev-vdW-DF2": -1.27, "HSE06": -1.12}}, {"reaction": "H(surface) + 1/2 F₂(g) → F(surface) + 1/2 H₂(g)", "mean_from_the_starting_surface": {"r²SCAN+rVV10": -4.2, "RPBE": -3.78, "rev-vdW-DF2": -3.98, "HSE06": -4.04}, "methods_on_its_sign": "they agree"}], "taking_off_an_atom": {"about": "The energy to take one atom of the surface into the gas, alone or with ligands from within 5 Å. PET-MAD-S ranked up to 12 unlike atoms that have enough within that reach, mostly with only their own and the nearest others, and DFT relaxed what the easiest of those left behind. That had no further search, so each value is an upper bound on its reaction's energy in this cell. A lone atom was taken from a modified site. Bonds and moves are net changes, since a like atom can drop into the hole. Only these products were tried.", "from_this_surface": [{"leaves_as": "SiF(g)", "its_unpaired_electrons_in_r²SCAN+rVV10": 1, "energy_eV": {"r²SCAN+rVV10": 8.49, "RPBE": 7.15, "rev-vdW-DF2": 7.97, "HSE06": 8.12}, "methods_on_the_sign": "they agree", "bonds_cut": {"C–Si": 3, "Si–H": 1, "Si–F": 1}, "net_bonds_gained_by_the_rest": {"C–H": 1}, "its_ligands": "It had none of its 1 ligand, and took 1 from other atoms.", "atoms_tried": 2, "largest_move_of_the_rest_Å": 1.95}, {"leaves_as": "SiF₄(g)", "its_unpaired_electrons_in_r²SCAN+rVV10": 0, "energy_eV": {"r²SCAN+rVV10": 9.17, "RPBE": 7.55, "rev-vdW-DF2": 8.69, "HSE06": 8.6}, "methods_on_the_sign": "they agree", "bonds_cut": {"Si–F": 4, "C–Si": 3, "Si–H": 1}, "net_bonds_gained_by_the_rest": {"C–H": 1}, "its_ligands": "It had none of its 4 ligands, and took 4 from other atoms.", "atoms_tried": 2, "largest_move_of_the_rest_Å": 1.96}, {"leaves_as": "CF₄(g)", "its_unpaired_electrons_in_r²SCAN+rVV10": 0, "energy_eV": {"r²SCAN+rVV10": 15.41, "RPBE": 13.06, "rev-vdW-DF2": 14.36, "HSE06": 14.57}, "methods_on_the_sign": "they agree", "bonds_cut": {"Si–F": 4, "C–Si": 4}, "net_bonds_gained_by_the_rest": {"Si–Si": 3}, "its_ligands": "It had none of its 4 ligands, and took 4 from other atoms.", "atoms_tried": 1, "largest_move_of_the_rest_Å": 0.71}], "from_the_starting_surface": [{"leaves_as": "SiH(g)", "its_unpaired_electrons_in_r²SCAN+rVV10": 1, "energy_eV": {"r²SCAN+rVV10": 8.94, "RPBE": 7.86, "rev-vdW-DF2": 8.6, "HSE06": 8.72}, "methods_on_the_sign": "they agree", "bonds_cut": {"C–Si": 3, "Si–H": 2}, "net_bonds_gained_by_the_rest": {"C–H": 1}, "its_ligands": "It had 1 of its 1 ligand, but by the net change it left 1 of those behind, and took 1 from other atoms.", "atoms_tried": 1, "largest_move_of_the_rest_Å": 1.93}]}, "the_modified_layer": {"about": "All in r²SCAN+rVV10, as means over each group. For the surface's own atoms, two numbers are the values before and after the modification. Bonds are judged by distance. A back bond joins two of the starting surface's atoms, other than H and terminal groups, and counts as broken once it's 25% longer or another atom has gone into it. ICOHP (more negative for a stronger covalent bond, and not a bond energy) and the bond order ICOBI come from our DFT code's own, still provisional projection, and compare only between bonds of the same elements. Bader's charges are left out where their basins are in doubt. Löwdin's depend on the projection, and show only trends.", "added_atoms": [{"atoms": "9 F, bonded to 1 Si", "height_over_those_Å": 1.59, "Bader_charge_e": -0.86, "Löwdin_charge_e": -0.45, "F–Si": {"length_Å": 1.587, "ICOHP_eV": -8.94, "ICOBI": 0.68}}], "lowest_and_highest_added_atom_over_the_starting_top_Å": [0.07, 0.07], "mean_distance_to_the_nearest_like_added_atom_Å": {"F": 3.06}, "the_surface's_atoms": [{"atoms": "9 Si, bonded to 1 F of the added atoms", "rise_Å": -0.03, "Bader_charge_e": [2.87, 3.04], "change_of_Löwdin_charge_e": 0.43, "back_bonds_an_atom": {"before": 3.0, "kept": 2.0, "broken": 1.0, "new": {"C": 1.0}}, "kept_back_bonds": {"to": "C", "length_Å": [1.879, 1.87], "ICOHP_eV": [-7.02, -7.33], "ICOBI": [0.842, 0.813]}}], "broken_back_bonds_in_the_cell": 12}, "levels_eV": {"about": "The edges are the highest filled and lowest empty levels on the mesh, from the vacuum over the top face. The whole slab's are often states of its untreated back, so the upper half's take only levels with a third or more of their weight above about the starting slab's middle, and can jump by 1 eV or more as a level crosses that share. They are a thin slab's, which may be surface states, and aren't the bulk's ionisation energy or electron affinity.", "edges": {"r²SCAN+rVV10": {"before": {"whole_slab": [-6.13, -3.29], "upper_half": [-6.39, -3.29]}, "after": {"whole_slab": [-7.76, -5.3], "upper_half": [-8.1, -5.3]}}, "HSE06": {"before": {"whole_slab": [-6.5, -3.08], "upper_half": [-6.76, -3.08]}, "after": {"whole_slab": [-8.28, -5.25], "upper_half": [-8.63, -5.25]}}}, "rise_of_the_vacuum_level_over_the_held_atoms'_potential": {"r²SCAN+rVV10": 1.61, "RPBE": 1.52, "rev-vdW-DF2": 1.57, "HSE06": 1.76}}, "other_structures": {"others_that_r²SCAN+rVV10_relaxed_to_within_0.01_to_0.2_eV_a_cell": 4, "some_with_other_sites_or_bonds (which needn't be the next lowest)": [{"r²SCAN+rVV10_energy_above_this_one_eV_a_cell": 0.19, "added_atoms": "9 F bonded to 1 Si. Broken bonds of the surface's own: 0."}]}, "structure": {"about": "Relaxed in r²SCAN+rVV10, in Cartesian Å, and without its 84 deepest atoms.", "cell": [[10.652, 0.0, 0.0], [-5.326, 9.225, 0.0], [0.0, 0.0, 30.0]], "added": ["F -1.78 6.15 12.83", "F 6.20 7.69 12.83", "F 0.90 4.60 12.83", "F 8.88 3.06 12.83", "F 0.90 7.70 12.83", "F 6.20 4.61 12.83", "F 3.55 0.01 12.83", "F 3.55 9.22 12.83", "F 3.55 3.07 12.83"], "others": ["H 3.55 6.15 12.77", "H 6.21 1.54 12.77", "H 0.89 1.54 12.77", "Si 0.89 1.54 11.29", "Si 3.55 6.15 11.29", "Si 6.21 1.54 11.29", "Si -1.78 6.15 11.25", "Si 8.87 3.07 11.24", "Si -4.44 7.69 11.24", "Si 0.89 4.61 11.24", "Si 3.55 0.00 11.24", "Si 0.89 7.69 11.24", "Si 6.21 4.61 11.24", "Si 3.55 3.07 11.24", "Si 3.55 9.22 11.24", "C -0.89 7.69 10.65", "C 7.10 6.15 10.65", "C -0.89 4.61 10.65", "C -3.55 9.22 10.65", "C 1.77 6.15 10.65", "C 7.10 3.08 10.65", "C 4.43 1.54 10.65", "C 9.76 1.54 10.65", "C 1.78 3.08 10.65", "C 4.44 4.61 10.65", "C 4.44 7.69 10.65", "C 1.78 9.22 10.65"]}, "run_times": ["r²SCAN+rVV10 relaxation of the starting surface in our DFT code, with other functionals' single points (120 atoms): 1,669 s on 16 vCPUs (Intel Xeon).", "r²SCAN+rVV10 relaxations of a gas in our DFT code, with other functionals' single points, 7 runs (2 to 5 atoms): 29 to 1,851 s each on 8 vCPUs (AMD EPYC).", "r²SCAN+rVV10 relaxations with the treatment undone, in our DFT code (120 atoms): 339 s on 16 vCPUs (Intel Xeon).", "r²SCAN+rVV10 relaxations of the surfaces that products leave behind, in our DFT code, with other functionals' single points, 4 runs (115 to 118 atoms): 731 to 5,990 s each on 16 vCPUs (AMD EPYC, Intel Xeon).", "HSE06 single points in our DFT code, from r²SCAN+rVV10's states (120 atoms): 1,717 s on 32 vCPUs (Intel Xeon).", "HSE06 single points in our DFT code, from r²SCAN+rVV10's states, 3 runs (115 to 118 atoms): 40 to 107 s each on one H100.", "basin hopping on the learned potentials PET-MAD-XS and PET-MAD-S (1.6), 2 runs (120 atoms): 2,000 to 2,062 s each on 16 vCPUs (Intel Xeon).", "random changes to structures, with no calculation: 7 s on 4 vCPUs (AMD EPYC).", "relaxations with a learned potential, and not DFT, 2 runs (120 atoms): 2 to 20 s each on one shared H100.", "r²SCAN+rVV10 relaxations of a coverage's candidates in our DFT code, with other functionals' single points (120 atoms): 1,704 s on 16 vCPUs (AMD EPYC)."]}